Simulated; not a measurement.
{"formula": "C6H13Cl2NO2PtS", "space_group": "P-1", "property": "Bader charges", "method": {"name": "r²SCAN+rVV10, with Bader's analysis of the density", "program": "our DFT code", "known_error": "In our tests on over 100 crystals, our DFT code's and VASP's mean charges of an element differed by 0.01 e in the median, and by about 0.3 e at most, in perchlorates, where our DFT code's match a calculation with all the electrons."}, "notes": ["Sites are numbered by element in the order of the structure's list, and are given only where an element's atoms differ by 0.05 e or more.", "A Bader charge is not an oxidation state: in a salt it's usually smaller, and in an alloy it also counts how the atoms share the space.", "Our own script averages the atoms' charges, and gives any maximum of the density on a bond between two like atoms of a non-metal or metalloid to those atoms.", "The values leave out spin–orbit coupling.", "The remaining notes are on the crystal's structure and ground state.", "In a crystal of molecules, the gap in r²SCAN+rVV10 was typically 35 to 45% narrower than by G₀W₀ in our tests."], "values": {"mean_charges_e": {"N": -0.56, "H": 0.12, "Pt": 0.56, "C": 0.03, "O": -1.03, "S": 1.38, "Cl": -0.53}, "charges_of_unlike_sites_e": {"H1": 0.45, "H2": 0.1, "H3": 0.07, "H4": 0.07, "H5": 0.09, "H6": 0.11, "H7": 0.11, "H8": 0.08, "H9": 0.08, "H10": 0.12, "H11": 0.13, "H12": 0.11, "H13": 0.09, "C1": 0.28, "C2": -0.08, "C3": -0.06, "C4": 0.43, "C5": -0.21, "C6": -0.21, "O1": -0.72, "O2": -1.35}, "mean_basin_volumes_Å3": {"N": 8.2, "H": 5.9, "Pt": 21.7, "C": 10.0, "O": 14.8, "S": 10.2, "Cl": 31.8}}, "structure": {"cell": {"a": 7.82, "b": 8.356, "c": 10.13, "alpha": 106.86, "beta": 103.22, "gamma": 109.97}, "sites": [["N", "2i", 0.0882, 0.2435, 0.3705], ["H", "2i", 0.0189, 0.7246, 0.679], ["H", "2i", -0.0218, 0.2389, 0.5372], ["H", "2i", 0.1908, 0.5541, 0.3094], ["H", "2i", 0.2087, 0.2383, 0.575], ["H", "2i", 0.216, 0.5625, 0.7194], ["H", "2i", 0.203, 0.0769, 0.0982], ["H", "2i", 0.3151, 0.2998, 0.094], ["H", "2i", 0.3542, 0.7688, 0.5995], ["H", "2i", 0.4413, 0.611, 0.3943], ["H", "2i", 0.391, 0.7825, 0.0624], ["H", "2i", 0.461, 0.1797, 0.1355], ["H", "2i", 0.4644, 0.139, 0.7455], ["H", "2i", 0.4725, 0.3379, 0.8822], ["Pt", "2i", -0.0001, 0.0355, 0.7456], ["C", "2i", 0.1217, 0.3016, 0.53], ["C", "2i", 0.2146, 0.508, 0.608], ["C", "2i", 0.2898, 0.6186, 0.5443], ["C", "2i", 0.2949, 0.5403, 0.394], ["C", "2i", 0.3195, 0.1663, 0.0738], ["C", "2i", 0.4774, 0.2041, 0.8599], ["O", "2i", 0.2621, 0.3492, 0.351], ["O", "2i", 0.2777, 0.8732, 0.8555], ["S", "2i", 0.2718, 0.0549, 0.8832], ["Cl", "2i", 0.0918, 0.3471, 0.8777], ["Cl", "2i", 0.2902, 0.9899, 0.4049]], "relaxed_in": "r²SCAN+rVV10", "starting_structure": "a measured one from the Crystallography Open Database"}, "ground_state": {"method": "r²SCAN+rVV10", "program": "our DFT code", "energy_above_hull_meV_per_atom": 299, "magnetic_order": "none"}, "notes_on_the_results": {"notes": ["The basins leave out 2% of the cell, where the density is under 0.001 electrons per bohr³.", "The remaining notes are on the crystal's structure and ground state.", "Its volume ends 7% smaller than in the measured structure from which it began. The calculation leaves out thermal and zero-point expansion."]}, "run_times": {"this_property": ["Our DFT code, r²SCAN+rVV10 single point with Bader charges (52 atoms, 80 k-points): 36 s on 16 vCPUs (AMD EPYC)."]}}